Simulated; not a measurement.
{"step": "CoCl2* + SiH3* → CoCl* + SiH3Cl*", "face": "CoSi(100)", "about": "Part of a network of reactions for the thermal atomic layer deposition of CoSi on itself. The slab was cut from the crystal at rev-vdW-DF2's lattice (a = 4.419 Å), and is 7.5 Å thick, with its lowest 50% of atoms held and Co and Si outermost. In rev-vdW-DF2 it had the lowest surface energy, by only 1 to 3%, of 29 endings of 6 low-index faces that aren't polar, each in its smallest cell, at chemical potentials midway between those of the film's equilibria with its two neighbouring solids. In rev-vdW-DF2's tests of this slab with Cl, CO and an adatom, a finer k-mesh than the energies' moved an energy of adsorption by up to 0.008 eV (0.5%), a wider cell (where the site was the same) by 0.005 eV (0.3%), and more held layers by 0.01 eV (0.7%), where the percentages are of those energies' mean size. The clean slab has no moment in rev-vdW-DF2, but r²SCAN+rVV10 has a magnetic state that is 20 meV an atom lower, which isn't used.", "method": "Plane-wave PAW DFT in our DFT code. rev-vdW-DF2 made the structures and vibrations, from starts that learned potentials proposed, and r²SCAN+rVV10, optB88-vdW and RPBE are single points on those structures. optB88-vdW is close kin to rev-vdW-DF2, so their agreement shows little, and RPBE has no dispersion, so it binds large fragments too weakly. A star marks what is adsorbed. Each fragment is alone in its cell on a clean face, where a film that grows is crowded and rough. Energies are electronic, with no zero-point energy unless they say so. The slab is Co48Si48, with its lowest 48 atoms held, in a cell of 1.17 nm² by 25 Å, with a dipole correction. Its k-mesh is 2×2 shifted for structures and 3×3 for energies, which are extrapolated from a Gaussian smearing of 0.2 eV. Each energy had a search for lower electronic states. rev-vdW-DF2's also tested for a magnet, and the other methods have spin only where it found one. Wavenumbers are with the slab held still, so by the reduced mass the stretch of a bond to one of its atoms is too low, by up to about half where that atom is much the lighter. Reactants and products are each at their lowest found, and apart, from runs that aren't among those timed here. For a metal complex that any cycle doses, a whole silane, H2, O2, O3 and N2O, that is only among the forms in which it lands from the gas. Atoms count as bonded within 1.22 times the sum of their covalent radii plus 0.1 Å, and hollows of different stacking aren't told apart.", "search": "The learned potential PET-MAD began 18 scans and 40 guesses with the bonds half made, and refined the lowest, which it also tried at 24 other places. Another learned potential climbed from 32 copies of the lowest tops. DFT tried 2 of the lowest paths, and a lower one may exist. Moves between sites and conformers are taken to be faster than the step. One calculator jumped between all these structures, which is the likely cause of any warning on its trajectory's energy.", "known_errors": ["Against 15 barriers of small molecules on Ru, Rh, Ir and NiAl, derived from measurements (three are those of functionals that match molecular beams, one of them RPBE), the mean absolute error was 0.41 eV (46% of the mean size) in rev-vdW-DF2, 0.50 (55%) in r²SCAN+rVV10, 0.35 (39%) in optB88-vdW and 0.16 (18%) in RPBE. On average rev-vdW-DF2 put the 7 from the gas 0.56 eV (77%) too low, the 5 splittings on the surface 0.29 eV (31%) too low and the 3 recombinations 0.28 eV (22%) too high. In rev-vdW-DF2, 29 differences between them of over 0.2 eV (0.87 on average) were 58% off, and 86% had the right sign. So rev-vdW-DF2 missed our pass mark (0.2 eV and 25%, with differences under 50% off and 85% right in sign). RPBE met it. Trends between faces are barely tested. No measured case had a halogen, a precursor or a large ligand, or was on Mo or a silicide.", "In all 26 whole reactions that were checked against tabulated enthalpies (of metal halides, carbonyls and RuO₄), all four methods put the way from the gaseous precursor to the film too far uphill, by a mean 1.6 to 1.9 eV a molecule (47% to 57% of the mean size). Their spread doesn't show this error, and how it's shared among the steps is unknown.", "A random 162 steps were searched again on PET-MAD alone, about three times as hard and from another seed. In rev-vdW-DF2 its top was over 0.1 eV lower (about 14% of a typical barrier) in 24, and that much higher in 11. Only 10 of the lower ones were converged saddles that lead to the products, and those were at most 0.5 eV lower.", "As a test of the program alone, VASP made r²SCAN+rVV10 single points on the same structures for 1099 steps of smaller fragments without spin. Its barriers differed from our DFT code's by a mean 0.004 eV (0.6% of their mean size), and by at most 0.03."], "outcome": "The top is a saddle that was converged on DFT's forces, with a negative curvature along its mode. DFT relaxations from its two sides gave the structures before and after it. Those could stop at 0.05 eV/Å, so either may be a shelf and no true minimum.", "top_above_the_reactants_eV": {"rev-vdW-DF2": 0.93, "r²SCAN+rVV10": 1.13, "optB88-vdW": 0.82, "RPBE": 0.75, "range": "0.38 eV, 42% of their mean size (0.31 eV without RPBE)"}, "reaction_energy_eV": {"rev-vdW-DF2": 0.53, "r²SCAN+rVV10": 0.74, "optB88-vdW": 0.41, "RPBE": 0.33, "range": "0.41 eV, 82% of their mean size (0.33 eV without RPBE)", "signs": "agree"}, "rates": {"about": "By transition-state theory, at kT/h over the highest in free energy of the top and the two sides, with no tunnelling, diffusion or count of equivalent paths. Where two fragments meet, a constant is per site, and is to be multiplied by both coverages. The adsorbate's atoms vibrate harmonically on a rigid slab, with imaginary modes and those under 50 cm⁻¹ raised to that, which understates the entropy of what is loosely bound.", "°C": [200, 300, 400], "forward": {"rev-vdW-DF2_zero_point_change_to_the_top_eV": -0.01, "rev-vdW-DF2_prefactor_over_the_top_at_300_°C_per_s": "1.3e+13", "log10_rate_constant_per_s": {"rev-vdW-DF2": [3.3, 5.1, 6.3], "r²SCAN+rVV10": [1.2, 3.3, 4.8], "optB88-vdW": [4.5, 6.1, 7.1], "RPBE": [5.3, 6.7, 7.6], "range": [4.1, 3.4, 2.8], "range_without_RPBE": [3.3, 2.8, 2.3]}}, "backward": {"rev-vdW-DF2_zero_point_change_to_the_top_eV": -0.02, "rev-vdW-DF2_prefactor_over_the_top_at_300_°C_per_s": "4.8e+12", "log10_rate_constant_per_s": {"rev-vdW-DF2": [8.6, 9.4, 9.9], "r²SCAN+rVV10": [8.8, 9.5, 10.0], "optB88-vdW": [8.6, 9.3, 9.8], "RPBE": [8.4, 9.2, 9.7], "range": [0.4, 0.3, 0.3], "range_without_RPBE": [0.2, 0.2, 0.2]}}}, "in_rev-vdW-DF2": {"apart": {"CoCl2*": "Co to 3 Co and 2 Si; Cl to 1 Co (×2)", "SiH3*": "Si to 2 Co and 2 Si; H to 1 Co", "CoCl*": "Co to 3 Co and 2 Si; Cl to 1 Co", "SiH3Cl*": "Si to 1 Co; H to 1 Co; Cl to 1 Co"}, "along_the_path": {"before": {"eV_against_the_top_on_the_structures_mesh": -0.32, "parting_Co1–Cl2_Å": 2.19, "forming_Cl2–Si4_Å": 3.42, "bonded": "Co to 3 Co and 2 Si; Cl to 1 Co (×2); Si to 1 Co and 1 Si; H to 1 Co"}, "top": {"eV_against_the_top_on_the_structures_mesh": 0.0, "parting_Co1–Cl2_Å": 2.72, "forming_Cl2–Si4_Å": 2.81, "bonded": "Co to 3 Co and 2 Si; Cl to 1 Co (×2); Si to 1 Co; H to 1 Co"}, "after": {"eV_against_the_top_on_the_structures_mesh": -0.23, "parting_Co1–Cl2_Å": 3.5, "forming_Cl2–Si4_Å": 2.29, "bonded": "Co to 3 Co and 2 Si; Cl to 1 Co (×2); Si to 1 Co; H to 1 Co"}}, "at_the_top": {"bonds_to_the_slab_Å": {"Co1–Si(s)": [2.21, 2.25], "Co1–Co(s)": [2.43, 2.74, 2.81], "Cl2–Co(s)": [2.26], "Cl3–Co(s)": [2.3], "Si4–Co(s)": [2.2], "H7–Co(s)": [1.59]}, "own_bonds_Å": {"Co1–Cl3": 2.21, "Si4–H5": 1.49, "Si4–H6": 1.49, "Si4–H7": 1.72}, "bader_charge_e": -0.69, "bader_charges_e": {"Co1": 0.12, "Cl2": -0.55, "Cl3": -0.53, "Si4": 1.96, "H5": -0.63, "H6": -0.64, "H7": -0.42}, "work_function_eV": {"clean": 4.79, "with_it": 5.05}, "d_band_centre_of_the_bonded_atoms_when_clean_eV": -1.12, "moment_of_the_cell_μB": 1.45, "largest_move_of_a_slab_atom_Å": 0.27, "wavenumbers_cm-1": "140i 72 80 104 112 125 149 195 204 229 304 318 389 509 627 661 918 1060 1586 2128 2149", "structure_Å": "Co1 0.00 0.00 1.22; Cl2 1.24 2.20 2.23; Cl3 -1.67 -0.95 2.31; Si4 3.21 4.20 2.10; H5 2.21 4.94 2.91; H6 3.99 3.28 2.99; H7 4.33 5.41 1.65; Co(s) 0.25 -1.77 -0.86; Si(s) -0.83 0.46 -0.77; Si(s) 1.89 -0.24 0.02; Co(s) 0.80 1.95 0.02; Co(s) -2.27 -1.22 0.10; Co(s) 3.93 4.97 0.17"}}, "doubts": ["Some of these results are doubtful; see the notes after them."], "notes_on_the_results": {"doubts": ["CoCl* has a moment, but r²SCAN+rVV10 would make the whole slab a magnet. So that method ran without spin, and its energy includes rev-vdW-DF2's change with spin, of -0.07 eV.", "The top has a moment, but r²SCAN+rVV10 would make the whole slab a magnet. So that method ran without spin, and its energy includes rev-vdW-DF2's change with spin, of -0.05 eV."]}, "run_times": ["a search for a fragment's poses with the learned potential PET-MAD (99 atoms): 795 s on 16 vCPUs (AMD EPYC).", "a search for a step's saddles with the learned potential PET-MAD (103 atoms): 2,029 s on 16 vCPUs (AMD EPYC).", "rev-vdW-DF2 search for a saddle and its ends in our DFT code, with the learned potential PET-MAD choosing the steps (103 atoms): 1,719 s on 16 vCPUs (AMD EPYC).", "rev-vdW-DF2 relaxation of a slab in our DFT code (96 atoms): 26 s on 16 vCPUs (AMD EPYC).", "rev-vdW-DF2 single point on a slab in our DFT code, with a search for lower electronic states, 3 runs (96 to 103 atoms): 18 to 381 s each on 16 vCPUs (AMD EPYC).", "r²SCAN+rVV10 single point on a slab in our DFT code, with a search for lower electronic states, 2 runs (96 to 103 atoms): 173 to 243 s each on 16 vCPUs (AMD EPYC).", "optB88-vdW single point on a slab in our DFT code, with a search for lower electronic states (96 atoms): 42 s on 16 vCPUs (AMD EPYC).", "RPBE single point on a slab in our DFT code, with a search for lower electronic states (96 atoms): 36 s on 16 vCPUs (AMD EPYC).", "searches for saddles and their ends with a learned potential, and not DFT (103 atoms): 25 s on one shared H100.", "rev-vdW-DF2 single point on a slab in our DFT code, with a search for lower electronic states (103 atoms): 419 s on 32 vCPUs (AMD EPYC).", "optB88-vdW single point on a slab in our DFT code, with a search for lower electronic states (103 atoms): 719 s on 32 vCPUs (AMD EPYC).", "RPBE single point on a slab in our DFT code, with a search for lower electronic states (103 atoms): 567 s on 32 vCPUs (AMD EPYC).", "rev-vdW-DF2 force constants of an adsorbate by finite differences in our DFT code, 2 runs (103 atoms): 797 to 899 s each on 16 vCPUs (AMD EPYC)."]}